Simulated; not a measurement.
{"formula": "K2TeO3", "space_group": "P-3", "property": "effective masses", "method": {"name": "r²SCAN without spin–orbit coupling or phonons, as the bare bands' conductivity masses, averaged over each edge's carriers at 300 K", "program": "The DFT code and BoltzTraP2 26.3.1", "known_error": "We have no test on bands as narrow as its holes', whose masses depend strongly on the functional, and whose real carriers often hop as small polarons, while in our tests the electrons' masses of 12 semiconductors were 8% off HSE06's."}, "notes": ["A carrier's mass is the harmonic mean over directions.", "The distance to the next band is the least at one k-point, among the states within 0.1 eV of the edge.", "Coordinates of k are in the reciprocal axes of the conventional cell.", "The remaining notes are on the crystal's structure and ground state.", "The gap in r²SCAN is typically 20 to 30% too narrow, by our tests."], "structure": {"cell": {"a": 6.293, "c": 7.045}, "sites": [["K", "1a", 0, 0, 0], ["K", "1b", 0, 0, 0.5], ["K", "2d", "1/3", "2/3", 0.1211], ["Te", "2d", "1/3", "2/3", 0.6419], ["O", "6g", 0.1058, 0.3792, 0.7635]], "relaxed_in": "r²SCAN", "starting_structure": "a measured one from the Crystallography Open Database"}, "values": {"electron_mass_mₑ": 1.2, "electron_masses_by_direction_mₑ": {"in the ab plane": 1.1, "along c": 1.8}, "electron_density_of_states_mass_mₑ": 1.9, "effective_density_of_conduction_states_at_300_K_per_cm3": 6.7e+19, "conduction_bottom_at": "near k = (0.33, 0.33, 0.2)", "distance_to_the_next_conduction_band_eV": 0.74, "hole_mass_mₑ": 3.2, "hole_masses_by_direction_mₑ": {"in the ab plane": 5.6, "along c": 1.8}, "hole_density_of_states_mass_mₑ": 3.2, "effective_density_of_valence_states_at_300_K_per_cm3": 1.5e+20, "valence_top_at": "A", "distance_to_the_next_valence_band_eV": 0.25}, "ground_state": {"method": "r²SCAN", "program": "dft", "energy_above_hull_meV_per_atom": 0, "magnetic_order": "none"}, "run_times": {"this_property": ["r²SCAN single point with band energies, 2 runs (12 atoms, 4×4×4 k-mesh): 7 s (bands at 1 k-point) and 19 s (bands at 52 k-points) on 4 vCPUs (AMD EPYC).", "r²SCAN single point with band energies, 4 runs (12 atoms, 4×4×4 k-mesh): from 9 s (bands at 119 k-points) to 11 s (bands at 320 k-points) on 16 vCPUs (AMD EPYC), summing to 42 s.", "BoltzTraP2, band interpolation and Boltzmann transport (12 atoms, 4 bands, 418 irreducible k-points): 6 s on 4 vCPUs (AMD EPYC).", "Together these used 13 vCPU-minutes."]}}